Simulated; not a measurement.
{"formula": "Nb4GeC2", "space_group": "Cmcm", "property": "orbital make-up of the electronic states", "method": {"name": "r²SCAN, with Löwdin's projections of the states", "program": "our DFT code", "known_error": "In our tests on 61 crystals, our DFT code and VASP agreed within 0.05 eV on a centre and 1 point on a share nine times in ten, but another choice of orbitals often changes a share by 10 to 60% of itself, and typically moves a centre by 0.1 eV, or by 0.3 for an early metal's d and 0.7 for a metal's p."}, "notes": ["Our DFT code projects the states on free atoms' orbitals, made orthogonal by Löwdin's method, and our own script averages over energy, so counts and shares are approximate.", "A shell's centre is the mean energy of the middle 80% of its filled states, over all its element's atoms, and its marks are the means around their 10% and 90% points. Its count includes its share of the bonds, so a formally empty shell has one too.", "Energies are from the Fermi level, and states are counted down to −17 eV. A shell may have gaps between its marks, so its centre is a mean and needn't be a level. Weight in a distant band can pull a mark far out, and the centre too.", "Densities of states are of both spins, and are converged to about 5%, except beside narrow peaks and in dips. Those at the Fermi level are averaged over about 0.1 eV, so beside a steep edge they take in its tail.", "The rest of the states lies in shells that aren't named, such as most elements' outer s, or in no orbital, as between the atoms. Most metals' empty p shells aren't projected on, so their neighbours' counts and shares take in part of that weight."], "structure": {"cell": {"a": 3.328, "b": 10.535, "c": 11.118}, "sites": [["Nb", "4a", 0, 0, 0], ["Nb", "4c", 0, 0.4214, 0.25], ["Nb", "8f", 0, 0.2645, 0.6081], ["Ge", "4c", 0, 0.107, 0.25], ["C", "8f", 0, 0.3633, 0.0621]], "relaxed_in": "r²SCAN", "starting_structure": "a calculated one from the Alexandria database"}, "values": {"filled_shells": {"Nb 4d": {"electrons_per_atom": 4.1, "centre_eV": -3.33, "lower_mark_eV": null, "upper_mark_eV": -0.8}, "Ge 4s": {"electrons_per_atom": 1.2, "centre_eV": -9.96, "lower_mark_eV": -10.5, "upper_mark_eV": -7.1}, "Ge 4p": {"electrons_per_atom": 2.9, "centre_eV": -3.88, "lower_mark_eV": -5.9, "upper_mark_eV": -2.1}, "C 2p": {"electrons_per_atom": 3.2, "centre_eV": -4.51, "lower_mark_eV": -6.0, "upper_mark_eV": -2.9}}, "states_at_the_fermi_level_per_eV_per_atom": 0.37, "mean_states_per_eV_per_atom_in_ranges_from_the_fermi_level": {"−1.5 to 0 eV": 0.37, "−0.3 to 0 eV": 0.32, "0 to 0.3 eV": 0.43, "0 to 1.5 eV": 0.56}, "shares_at_the_fermi_level_percent": {"Nb 4d": 86, "C 2p": 6, "Ge 4p": 3, "the rest": 4}, "states_at_the_fermi_level_per_eV_per_atom_of_its_element": {"Nb 4d": 0.57, "Ge 4s": 0.01, "Ge 4p": 0.09, "C 2p": 0.079}}, "ground_state": {"method": "r²SCAN", "program": "our DFT code", "energy_above_hull_meV_per_atom": 52, "magnetic_order": "none"}, "notes_on_the_results": {"notes": ["Part of Nb 4d lies far down, among the s bands, which pull its lower mark down to −8.0 eV, so that isn't given as a value.", "Within 1.5 eV of the Fermi level the density of states, per eV and atom and averaged over about 0.1 eV, is highest (0.67) at +1.05 eV. Within 1.5 eV of the Fermi level it is lowest (0.27) at −1.05 eV."]}, "run_times": {"this_property": ["Our DFT code, r²SCAN single point with density of states (14 atoms, 484 k-points, 2,646-point k-mesh for the density of states): 44 s on 16 vCPUs (AMD EPYC)."]}}